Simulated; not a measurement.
{"formula": "RbAuF6", "space_group": "R-3", "property": "elastic stiffness", "method": {"name": "r²SCAN, from the stresses under strains of about 1% with the atoms relaxed, at 0 K", "program": "dft", "known_error": "In our tests of r²SCAN on semiconductors and insulators without moments, the bulk modulus was typically 6% from the measured one (167 crystals), and the shear modulus 4%, mostly too high (57)."}, "notes": ["The constants are the independent ones, in Voigt's notation, with x along a and y in the plane of a and b.", "The first three moduli are a polycrystal's, as Hill's means of Reuss's and Voigt's bounds, and they give the sound speeds and the Debye temperature. The hydrostatic bulk modulus is a single crystal's, in the limit of zero pressure. The minimum conductivity is Cahill's estimate of what vibrations alone would carry in the same solid fully disordered, at high temperature, and isn't the crystal's.", "An elastically stable crystal can still have unstable vibrations.", "The values leave out spin–orbit coupling.", "The remaining notes are on the crystal's structure and ground state.", "In our tests on compounds of Rh, Ir, Pd, Pt or Au with oxygen or a halogen, the gap in r²SCAN was typically 30 to 50% narrower than HSE06's, which may itself be too wide."], "values": {"bulk_modulus_GPa": 18.2, "shear_modulus_GPa": 9.4, "young_modulus_GPa": 24.0, "poisson_ratio": 0.28, "elastically_stable": true, "elastic_constants_GPa": {"C11": 36.2, "C12": 11.5, "C13": 6.7, "C33": 41.7, "C44": 5.2, "C14": 0.7, "C15": -0.4}, "density_g_per_cm3": 5.19, "hydrostatic_bulk_modulus_GPa": 18.2, "bulk_modulus_bounds_GPa": [18.2, 18.2], "shear_modulus_bounds_GPa": [8.2, 10.5], "universal_anisotropy_index": 1.4, "bulk_over_shear_modulus": 1.94, "young_moduli_along_x_y_z_GPa": [31.8, 31.8, 39.8], "linear_compressibilities_along_x_y_z_per_TPa": [18.4, 18.4, 18.1], "longitudinal_sound_speed_km_per_s": 2.43, "transverse_sound_speed_km_per_s": 1.34, "mean_sound_speed_km_per_s": 1.5, "debye_temperature_K": 177, "minimum_lattice_thermal_conductivity_W_per_m_K": 0.45}, "structure": {"cell": {"a": 7.623, "c": 7.556}, "sites": [["Rb", "3a", 0, 0, 0], ["Au", "3b", 0, 0, 0.5], ["F", "18f", 0.0558, 0.2234, 0.6505]], "relaxed_in": "r²SCAN", "starting_structure": "a calculated one from the Materials Cloud three-dimensional crystals database, as copied in the data set Massive Atomic Diversity"}, "ground_state": {"method": "r²SCAN", "program": "dft", "energy_above_hull_meV_per_atom": 0, "magnetic_order": "none"}, "run_times": {"this_property": ["r²SCAN relaxation in a fixed cell for the elastic constants, 4 runs (8 atoms, 160 k-points): from 9 s (3 steps) to 14 s (4 steps) on 16 vCPUs (AMD EPYC), summing to 46 s.", "r²SCAN relaxation in a fixed cell for the elastic constants (8 atoms, 160 k-points, 1 step): 7 s on 4 vCPUs (AMD EPYC).", "Together these used 13 vCPU-minutes."]}}